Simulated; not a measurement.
{"step": "Ta(CH3O)5* + H* → Ta(CH3O)4* + CH3OH*", "face": "ε-TaN(10-11)", "about": "Part of a network of reactions for the thermal atomic layer deposition of TaN on itself. The slab was cut from the crystal at rev-vdW-DF2's lattice (a = 5.210, c = 2.913 Å), and is 9.2 Å thick, with its lowest 58% of atoms held and N outermost. In rev-vdW-DF2 it had the lowest surface energy of 12 endings with the film's own formula, of 4 low-index faces that aren't polar, each in its smallest cell. In rev-vdW-DF2's tests of this slab with Cl, CO and an adatom, a finer k-mesh than the energies' moved an energy of adsorption by up to 0.02 eV (0.7%), a wider cell (where the site was the same) by 0.006 eV (0.3%), and more held layers by 0.03 eV (1.1%), where the percentages are of those energies' mean size. Vibrations are taken on a rigid slab, so by the reduced mass the stretch of a bond to one of its N, other than H's, can be a quarter or more too low. The film is taken to be this form of the crystal, though it may grow in another, or be amorphous.", "method": "Plane-wave PAW DFT in our DFT code. rev-vdW-DF2 made the structures and vibrations, from starts that learned potentials proposed, and r²SCAN+rVV10, optB88-vdW and RPBE are single points on those structures. optB88-vdW is close kin to rev-vdW-DF2, so their agreement shows little, and RPBE has no dispersion, so it binds large fragments too weakly. A star marks what is adsorbed. Each fragment is alone in its cell on a clean face, where a film that grows is crowded and rough. Energies are electronic, with no zero-point energy unless they say so. The slab is Ta84N84, with its lowest 98 atoms held, in a cell of 1.96 nm² by 27.5 Å, with a dipole correction. Its k-mesh is 2×2 shifted for structures and 2×2 shifted for energies, which are extrapolated from a Gaussian smearing of 0.2 eV. Each energy had a search for lower electronic states. rev-vdW-DF2's also tested for a magnet, and the other methods have spin only where it found one. Wavenumbers are with the slab held still, so by the reduced mass the stretch of a bond to one of its atoms is too low, by up to about half where that atom is much the lighter. Reactants and products are each at their lowest found, and apart, from runs that aren't among those timed here. For a metal complex that any cycle doses, a whole silane, H2, O2, O3 and N2O, that is only among the forms in which it lands from the gas. Atoms count as bonded within 1.22 times the sum of their covalent radii plus 0.1 Å, and hollows of different stacking aren't told apart.", "search": "The learned potential PET-MAD began 36 scans and 80 guesses with the bonds half made, and refined the lowest, which it also tried at 24 other places. Another learned potential climbed from 32 copies of the lowest tops. DFT tried 2 of the lowest paths, and a lower one may exist. Moves between sites and conformers are taken to be faster than the step. One calculator jumped between all these structures, which is the likely cause of any warning on its trajectory's energy.", "known_errors": ["Against 15 barriers of small molecules on Ru, Rh, Ir and NiAl, derived from measurements (three are those of functionals that match molecular beams, one of them RPBE), the mean absolute error was 0.41 eV (46% of the mean size) in rev-vdW-DF2, 0.50 (55%) in r²SCAN+rVV10, 0.35 (39%) in optB88-vdW and 0.16 (18%) in RPBE. On average rev-vdW-DF2 put the 7 from the gas 0.56 eV (77%) too low, the 5 splittings on the surface 0.29 eV (31%) too low and the 3 recombinations 0.28 eV (22%) too high. In rev-vdW-DF2, 29 differences between them of over 0.2 eV (0.87 on average) were 58% off, and 86% had the right sign. So rev-vdW-DF2 missed our pass mark (0.2 eV and 25%, with differences under 50% off and 85% right in sign). RPBE met it. Trends between faces are barely tested. No measured case had a halogen, a precursor or a large ligand, or was on Mo or a silicide.", "In all 26 whole reactions that were checked against tabulated enthalpies (of metal halides, carbonyls and RuO₄), all four methods put the way from the gaseous precursor to the film too far uphill, by a mean 1.6 to 1.9 eV a molecule (47% to 57% of the mean size). Their spread doesn't show this error, and how it's shared among the steps is unknown.", "A random 162 steps were searched again on PET-MAD alone, about three times as hard and from another seed. In rev-vdW-DF2 its top was over 0.1 eV lower (about 14% of a typical barrier) in 24, and that much higher in 11. Only 10 of the lower ones were converged saddles that lead to the products, and those were at most 0.5 eV lower.", "As a test of the program alone, VASP made r²SCAN+rVV10 single points on the same structures for 1099 steps of smaller fragments without spin. Its barriers differed from our DFT code's by a mean 0.004 eV (0.6% of their mean size), and by at most 0.03."], "outcome": "The top is a saddle that was converged on DFT's forces, with a negative curvature along its mode. DFT relaxations from its two sides gave the structures before and after it. Those could stop at 0.05 eV/Å, so either may be a shelf and no true minimum. It's the highest point of a path of several stages, not all of which DFT followed.", "reaction_energy_eV": {"rev-vdW-DF2": 0.46, "r²SCAN+rVV10": 0.48, "optB88-vdW": 0.51, "RPBE": 0.36, "range": "0.15 eV, 33% of their mean size (0.05 eV without RPBE)", "signs": "agree"}, "in_rev-vdW-DF2": {"apart": {"Ta(CH3O)5*": "Ta to 1 N and 4 Ta; O to 1 Ta (×3)", "H*": "H to 2 Ta", "Ta(CH3O)4*": "Ta to 1 N and 4 Ta; O to 1 Ta (×3)", "CH3OH*": "O to 1 Ta"}, "along_the_path": {"before": {"eV_against_the_top_on_the_structures_mesh": -0.21, "parting_Ta1–O6_Å": 2.64, "forming_O6–H27_Å": 0.99, "bonded": "Ta to 1 N and 4 Ta; O to 1 Ta (×3)"}, "top": {"eV_against_the_top_on_the_structures_mesh": 0.0, "parting_Ta1–O6_Å": 3.13, "forming_O6–H27_Å": 0.99, "bonded": "Ta to 1 N and 3 Ta; O to 1 Ta (×2)"}, "after": {"eV_against_the_top_on_the_structures_mesh": -0.39, "parting_Ta1–O6_Å": 5.11, "forming_O6–H27_Å": 0.99, "bonded": "Ta to 1 N and 4 Ta; C to 1 Ta; H to 1 Ta; O to 1 Ta (×2)"}}, "at_the_top": {"bonds_to_the_slab_Å": {"Ta1–N(s)": [2.19], "Ta1–Ta(s)": [2.94, 3.11, 3.47], "O11–Ta(s)": [2.1], "O16–Ta(s)": [2.09]}, "own_bonds_Å": {"C2–O6": 1.43, "Ta1–O11": 2.07, "C7–O11": 1.44, "C12–O16": 1.45, "Ta1–O21": 1.91, "C17–O21": 1.39, "Ta1–O26": 1.96, "C22–O26": 1.4}, "bader_charge_e": -0.18, "bader_charges_e": {"Ta1": 2.27, "C2": 0.47, "O6": -1.11, "C7": 0.46, "O11": -1.18, "C12": 0.43, "O16": -1.18, "C17": 0.53, "O21": -1.11, "C22": 0.54, "O26": -1.11}, "work_function_eV": {"clean": 4.27, "with_it": 3.61}, "d_band_centre_of_the_bonded_atoms_when_clean_eV": 0.88, "largest_move_of_a_slab_atom_Å": 0.18, "wavenumbers_cm-1": "64i 35 51 65 72 80 85 93 99 109 116 123 132 145 165 173 176 187 202 208 226 230 234 236 252 283 305 329 371 446 448 485 488 719 941 998 1015 1073 1084 1088 1117 1122 1129 1133 1135 1139 1140 1147 1149 1374 1398 1403 1410 1412 1413 1414 1426 1431 1437 1440 1441 1443 1450 1454 1458 2613 2873 2882 2883 2933 2936 2937 2947 2951 2954 3006 3010 3026 3037 3065 3172"}}, "notes": ["Whatever has over nine atoms other than H is in a wider cell than the rest. Each energy is taken against its own cell's clean slab."], "run_times": ["a search for a fragment's poses with the learned potential PET-MAD (194 atoms): 5,226 s on 16 vCPUs (Intel Xeon).", "a search for a step's saddles with the learned potential PET-MAD (195 atoms): 11,413 s on 16 vCPUs (AMD EPYC).", "rev-vdW-DF2 search for a saddle and its ends in our DFT code, with the learned potential PET-MAD choosing the steps (195 atoms): 7,864 s on 16 vCPUs (AMD EPYC).", "rev-vdW-DF2 relaxation of a slab in our DFT code (168 atoms): 202 s on 16 vCPUs (Intel Xeon).", "a run of our DFT code that needed more memory, 2 runs (168 to 195 atoms): 312 to 1,269 s each on 16 vCPUs (AMD EPYC, Intel Xeon).", "rev-vdW-DF2 single point on a slab in our DFT code, with a search for lower electronic states, 2 runs (168 to 195 atoms): 890 to 1,609 s each on 32 vCPUs (AMD EPYC, Intel Xeon).", "r²SCAN+rVV10 single point on a slab in our DFT code, with a search for lower electronic states, 2 runs (168 to 195 atoms): 1,000 to 1,067 s each on 16 vCPUs (Intel Xeon).", "optB88-vdW single point on a slab in our DFT code, with a search for lower electronic states, 2 runs (168 to 195 atoms): 496 to 835 s each on 16 vCPUs (Intel Xeon).", "RPBE single point on a slab in our DFT code, with a search for lower electronic states, 2 runs (168 to 195 atoms): 431 to 510 s each on 16 vCPUs (Intel Xeon).", "rev-vdW-DF2 single point on a slab in our DFT code, with a search for lower electronic states (168 atoms): 192 s on 16 vCPUs (AMD EPYC).", "searches for saddles and their ends with a learned potential, and not DFT (195 atoms): 57 s on one shared H100.", "rev-vdW-DF2 force constants of an adsorbate by finite differences in our DFT code, 5 runs (195 atoms): 3,523 to 10,127 s each on 16 vCPUs (AMD EPYC, Intel Xeon)."]}